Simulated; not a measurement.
{"formula": "Rb3TaCl7", "space_group": "P4/mbm", "property": "Bader charges", "method": {"name": "r²SCAN+rVV10, with Bader's analysis of the density", "program": "our DFT code", "known_error": "In our tests on over 100 crystals, our DFT code's and VASP's mean charges of an element differed by 0.01 e in the median, and by about 0.3 e at most, in perchlorates, where our DFT code's match a calculation with all the electrons."}, "notes": ["Sites are numbered by element in the order of the structure's list, and are given only where an element's atoms differ by 0.05 e or more.", "A Bader charge is not an oxidation state: in a salt it's usually smaller, and in an alloy it also counts how the atoms share the space.", "Our own script averages the atoms' charges, and gives any maximum of the density on a bond between two like atoms of a non-metal or metalloid to those atoms.", "The values leave out spin–orbit coupling.", "The remaining notes are on the crystal's structure and ground state.", "Without a U, the gap in r²SCAN+rVV10 of a compound with moments on an open d shell can be several times too narrow.", "The magnetic orders were compared without spin–orbit coupling, which is strong on Ta, and can change which is lowest.", "r²SCAN+rVV10 can choose the wrong magnetic order, or give one to a crystal that really has none."], "caution": "The crystal's structure or ground state is in some doubt; see the notes after the results.", "values": {"mean_charges_e": {"Rb": 0.89, "Ta": 2.3, "Cl": -0.71}, "charges_of_unlike_sites_e": {"Cl1": -0.87, "Cl2": -0.69, "Cl3": -0.68}, "mean_basin_volumes_Å3": {"Rb": 29.3, "Ta": 12.0, "Cl": 32.9}}, "structure": {"cell": {"a": 9.824, "c": 6.845}, "sites": [["Rb", "2a", 0, 0, 0], ["Rb", "4h", 0.1763, 0.6763, 0.5], ["Ta", "2d", 0, 0.5, 0], ["Cl", "2b", 0, 0, 0.5], ["Cl", "4g", 0.1738, 0.6738, 0], ["Cl", "8k", 0.3787, 0.8787, 0.2485]], "relaxed_in": "r²SCAN+rVV10", "starting_structure": "a calculated one from the Alexandria database"}, "ground_state": {"method": "r²SCAN+rVV10", "program": "our DFT code", "energy_above_hull_meV_per_atom": 46, "magnetic_order": "ferromagnetic", "kind_of_order_is_decided_in_this_method": false}, "notes_on_the_results": {"notes": ["The remaining notes are on the crystal's structure and ground state.", "The magnetic order is undecided, since the lowest states are too close to rank with confidence.", "The gap depends on the order: in r²SCAN+rVV10 and on the same k-points, another state, with opposed spins and no net moment, has a gap that is 0.16 eV wider."]}, "run_times": {"this_property": ["Our DFT code, r²SCAN+rVV10 single point with Bader charges (22 atoms, 72 k-points, spin-polarised): 51 s on 16 vCPUs (Intel Xeon)."]}}